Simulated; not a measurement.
{"material": "amorphous Fe₇₉P₂₁", "nominal_atomic_percent": {"Fe": 79.0, "P": 21.0}, "how_its_cells_were_made": "The learned potential PET-OMat-S 1.0 cooled 4 melts of about 100 atoms (starting temperature 1500 to 1600 K) at 17 to 18 K/ps, with its pressure corrected to DFT's, to 45% of their starting temperature, and then to 300 K in a few ps. VASP, in r²SCAN at one k-point, with collinear spin from a ferromagnetic start, then relaxed each glass's atoms and volume at 0 K. So fast a quench leaves more disorder than a real glass has, and the composition may really crystallise or unmix.", "cell": "Number 4 of 4. One cell's values scatter about the glass's.", "atoms_in_the_cell": {"Fe": 77, "P": 20}, "structure": {"method": "A learned potential's quench, relaxed in r²SCAN by VASP.", "cubic_cell_side_angstrom": 10.482, "positions_angstrom": {"Fe": [[4.33, 0.36, 3.62], [9.52, 7.19, 4.06], [4.29, 4.17, 6.71], [6.76, 7.46, 9.84], [7.14, 0.13, 3.06], [2.46, 7.33, 0.9], [6.6, 0.1, 5.56], [2.25, 9.98, 10.19], [0.07, 6.15, 7.77], [6.13, 3.2, 0.46], [0.18, 9.0, 0.52], [0.25, 2.52, 8.02], [4.2, 2.2, 5.32], [10.24, 0.38, 6.67], [7.84, 6.86, 7.84], [0.33, 5.86, 1.7], [4.06, 7.97, 9.6], [7.87, 9.53, 0.39], [8.29, 3.23, 9.48], [8.95, 5.71, 9.78], [3.37, 4.6, 4.41], [9.69, 8.45, 6.79], [4.65, 2.85, 2.71], [4.72, 6.54, 5.5], [5.0, 6.01, 8.13], [9.51, 9.54, 2.53], [0.54, 4.38, 9.68], [8.3, 4.38, 4.78], [8.16, 1.53, 7.37], [0.75, 9.13, 4.6], [5.72, 4.31, 4.44], [4.45, 1.31, 9.74], [5.47, 8.72, 4.18], [8.79, 9.82, 4.95], [6.44, 2.81, 6.18], [9.76, 0.12, 9.21], [8.27, 1.88, 4.9], [5.81, 0.81, 1.26], [0.26, 1.07, 4.4], [3.05, 8.81, 2.75], [10.1, 3.31, 3.46], [7.26, 5.35, 0.97], [5.97, 3.13, 8.4], [5.7, 9.65, 9.56], [7.37, 7.86, 5.57], [1.78, 3.17, 5.81], [2.37, 2.39, 3.56], [6.64, 5.38, 6.38], [1.94, 6.64, 3.82], [2.45, 5.8, 6.46], [9.27, 8.11, 9.29], [2.53, 6.07, 9.09], [3.83, 3.96, 9.36], [7.41, 2.98, 2.58], [3.1, 0.9, 1.54], [5.56, 0.75, 7.61], [5.94, 8.2, 1.56], [8.61, 7.34, 1.41], [8.4, 1.36, 0.9], [7.07, 1.09, 9.5], [7.71, 9.55, 7.86], [8.59, 4.13, 7.32], [2.23, 0.45, 5.85], [9.3, 3.77, 1.18], [4.34, 6.79, 3.0], [6.79, 6.33, 3.51], [0.32, 5.13, 5.17], [0.56, 0.92, 1.55], [5.61, 8.4, 7.16], [3.23, 2.05, 7.66], [1.95, 1.95, 9.79], [1.36, 8.42, 8.6], [1.35, 3.29, 1.26], [3.49, 9.78, 7.86], [4.82, 5.93, 0.2], [3.12, 8.36, 5.28], [3.1, 5.02, 1.68]], "P": [[10.23, 2.25, 10.29], [2.03, 4.09, 7.92], [1.47, 4.5, 3.2], [9.99, 2.84, 5.86], [0.54, 6.72, 10.06], [8.9, 6.16, 6.05], [5.45, 4.87, 2.22], [7.65, 8.45, 3.26], [0.72, 8.02, 2.5], [9.12, 1.23, 2.94], [1.52, 0.38, 8.13], [8.76, 5.29, 2.74], [3.58, 2.89, 0.77], [4.44, 10.16, 5.86], [4.19, 9.53, 0.87], [6.82, 5.11, 9.17], [3.45, 7.54, 7.45], [6.11, 1.87, 4.06], [0.97, 7.32, 5.86], [1.97, 0.19, 3.36]]}}, "density": {"method": "The volume that VASP's r²SCAN gave after the learned potential's quench.", "known_error": "Against 31 measured amorphous metals it was 3% high on average, and its root-mean-square error in a change was 9%.", "g_per_cm3": 7.09}}